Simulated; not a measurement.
{"property": "adsorption energy", "adsorbate": "AlMe2(OiPr)", "adsorbate_name": "isopropoxodimethylaluminium", "adsorbate_formula": "C5H13AlO", "surface": "TiN(111), with a full layer of O in the places of the next N", "series": ["Adsorption of compounds of Al on TiN(111), with a full layer of O in the places of the next N, changing the ligands", "Adsorption of AlMe2(OiPr) on TiN(111), changing how the surface is ended"], "definition": "The energy of the slab with one adsorbate, less those of the relaxed clean slab and the free adsorbate, so that a negative one means binding. It has no zero-point, thermal or spin–orbit term.", "method": "Plane-wave PAW DFT, with a dipole correction and Gaussian smearing of 0.2 eV, extrapolated to none. r²SCAN+rVV10 relaxed the slabs at a cutoff of 570 eV with a shifted 2×2 mesh, and their energies are single points with a shifted 3×3 mesh. rev-vdW-DF2 and vdW-DF2 each relaxed the lowest structure and its references again, with no search of its own (so a looser form may be lower in it) and with the slab scaled to its own lattice, at 510 eV (570 for vdW-DF2). The free adsorbate is in a box, at Γ with 0.01 eV of smearing, relaxed from a conformer that the learned potential OrbMol chose. The DFT code's cutoffs are the middle of a smooth edge, and its single points have its search for lower electronic states. The slab's runs have no spin.", "slab": "The slab was cut from the bulk crystal, with 7 atomic layers, of which 4 are Ti. The lowest 3 are held at the bulk's places. A held layer of O covers its back. Its cell has 48 Ti, 36 N and 24 O, and one adsorbate on one side, which is 1.08 per nm².", "search": "The learned potential PET-MAD with D3 and another learned potential proposed poses from 240 starts and 48 further moves. DFT took a few steps in 10 trials, and went on to relax 2. The search was for the whole molecule, and didn't look for its reactions, whose products may lie much lower. Starts were put in contact, so a barrier may lie between the gas and a structure here.", "known_errors": "This sort of face wasn't checked against measurements. On others r²SCAN+rVV10 mostly bound small adsorbates too strongly, with mean errors of 23% for atoms, radicals and CO on bare metals, 31% for other molecules there and 41% on bare conducting compounds. Against the RPA on its own structures, on Cu, Ru, Mo and TiN, r²SCAN+rVV10 bound molecules more strongly by 0.42 eV on average (44%, in 38 cases), and atoms and radicals by 0.45 eV (12%, in 17). rev-vdW-DF2 did so by 21% and 13%. In 70 random cases, two searches that were at least as thorough as this one differed by over 0.05 eV in five (by up to 1.2 eV, or about 50%), and in a sixth only one of them found a minimum with the molecule whole. So a lower structure is missed in a few per cent or more. In 25 cases, 1.3 to 2 times the area moved the energy by 0.02 eV on average (1%), and 0.19 at most. On ten metallic faces two more held layers moved CO's and O's energies by 0.06 eV on average (2%), and by 0.13 at most.", "notes": ["The full, ordered layer is an idealised ending.", "The energies count from a single molecule, but its vapour can be largely dimers or larger clusters, from which it would bind less strongly."], "adsorption_energy_eV": {"r²SCAN+rVV10": -2.19, "rev-vdW-DF2": -1.88, "vdW-DF2": -2.35}, "agreement": "The 3 functionals agree on the sign. They span 0.47 eV, or 21% of r²SCAN+rVV10's value.", "in_r²SCAN+rVV10": {"geometry": {"about": "A bond here is a distance within 0.4 Å of the sum of two covalent radii, or 0.3 Å with H.", "binding": "Its O is bonded to 1 Ti of the surface; its Al is bonded to 1 O of the surface. Within the slab 3 Ti–N bonds opened.", "bonds_to_the_surface": {"adsorbate O (which had bonds to 1 C and 1 Al) to surface Ti (which had 3 N and 3 O among its neighbours)": {"ang": [1.95], "bond_index_ICOBI": [0.62]}, "adsorbate Al (which had bonds to 2 C and 1 O) to surface O (which had bonds to 3 Ti)": {"ang": [1.87], "bond_index_ICOBI": [0.53]}}, "height_of_its_lowest_Al_over_the_outermost_O_ang": 2.0, "its_most_changed_bonds_free_and_adsorbed_ang": {"Al–O": [[1.698, 1.949]], "C–O": [[1.416, 1.458]], "Al–C": [[1.94, 1.951], [1.949, 1.957]]}, "largest_move_in_the_slab_but_for_H_ang": {"Ti": 1.63}, "shortest_distance_to_its_periodic_images_ang": 4.23}, "parts_of_the_energy_eV": {"straining_the_slab": 1.99, "straining_the_adsorbate": 1.4, "between_its_periodic_images_without_the_slab": -0.02, "joining_the_two_in_those_shapes": -5.56}, "rVV10's_term_within_the_whole_eV": -0.49, "bader_charges_e": {"net_on_the_adsorbate's_atoms": 0.24, "at_its_closest_bonds_before_and_after": {"adsorbate O (which had bonds to 1 C and 1 Al)": [-1.43, -1.29], "surface Ti (which had 3 N and 3 O among its neighbours)": [2.09, 2.23], "adsorbate Al (which had bonds to 2 C and 1 O)": [2.4, 2.45], "surface O (which had bonds to 3 Ti)": [-1.19, -1.47]}}, "dipole_of_the_free_adsorbate_debye": 0.88, "work_function_clean_and_covered_eV": [5.64, 4.12], "d_band_centre_of_the_clean_site_from_the_fermi_level_eV": {"Ti": 0.69}, "other_relaxed_structures": [{"binding": "Its O is bonded to 1 Ti of the surface; its Al is bonded to 1 O of the surface. Within the slab 3 Ti–N bonds opened.", "closest_bonds": ["adsorbate O (which had bonds to 1 C and 1 Al) to surface Ti (which had 3 N and 3 O among its neighbours), 1.89 Å", "adsorbate Al (which had bonds to 2 C and 1 O) to surface O (which had bonds to 3 Ti), 1.93 Å"], "energy_from_the_same_zero_eV": -2.07}], "structure": {"about": "In Å, from the slab's nearest atom, with z along the outward normal.", "cell_ang": [[10.347, 0.0, 0.0], [-5.174, 8.961, 0.0], [0.0, 0.0, 33.0]], "adsorbate": ["Al 0.26 -0.08 1.86", "C -0.19 -1.83 2.59", "H -0.20 -1.77 3.68", "H 0.53 -2.61 2.32", "H -1.18 -2.18 2.27", "C -0.52 1.54 2.64", "H -1.58 1.58 2.38", "H -0.08 2.48 2.29", "H -0.46 1.54 3.74", "C 4.12 1.29 2.86", "C 2.67 0.96 3.16", "C 2.50 0.28 4.50", "O 2.18 0.08 2.11", "H 4.54 1.93 3.64", "H 4.24 1.86 1.93", "H 4.74 0.39 2.82", "H 2.07 1.88 3.11", "H 1.45 0.03 4.67", "H 3.08 -0.64 4.53", "H 2.83 0.94 5.30"], "nearest_atoms_of_the_slab": ["O 0.00 0.00 0.00", "Ti 3.28 0.02 0.51", "O 5.08 3.01 -0.18", "O -0.08 3.01 -0.20", "O -0.09 -3.00 -0.21", "O 2.52 1.54 -0.13", "O 2.50 -1.49 -0.10", "O -2.66 1.52 -0.18", "O 5.06 0.01 0.00", "O -2.66 -1.50 -0.18", "Ti 0.81 -1.46 -1.24", "Ti 3.40 2.97 -1.23", "Ti -1.81 -2.95 -1.07", "Ti 0.81 1.49 -1.23", "Ti 5.91 1.49 -1.17", "Ti -1.83 0.02 -1.12", "O -2.67 -4.46 -0.20", "O 2.50 -4.48 -0.20", "Ti -1.79 3.00 -1.06", "Ti 0.78 -4.48 -1.06", "N 1.59 0.01 -2.41", "N 4.26 -1.53 -2.40", "N 4.26 1.56 -2.41"]}}, "as_the_other_functionals_relaxed_it": {"rev-vdW-DF2": {"lattice_longer_by_percent": 0.1, "bond_from_its_O_to_Ti_ang": 1.95}, "vdW-DF2": {"lattice_longer_by_percent": 2.5, "bond_from_its_O_to_Ti_ang": 1.98}}, "orbital_levels_from_the_vacuum_eV": {"about": "An empty level within 1.2 eV of the vacuum is left out.", "r²SCAN+rVV10": {"free_adsorbate": {"highest_filled": -6.43}}}, "runs_below": "They are those on the slab with its adsorbate, and any that ran out of memory. The references' had like inputs, and are left out with their warnings. The first steps were stopped after six on purpose, which the DFT code can call a failure.", "run_times": ["run in the DFT code that needed more memory, 2 runs: 39 to 460 s each on 8 vCPUs (AMD EPYC).", "relaxations with a learned potential, and not DFT (128 atoms): 63 s on one shared H100.", "search for poses with the learned potential PET-MAD-S 1.6.0 and D3 (128 atoms): 1,269 s on 16 vCPUs (AMD EPYC).", "r²SCAN+rVV10 first steps from several poses in the DFT code, 3 runs (128 atoms): 434 to 898 s each on 8 vCPUs (AMD EPYC).", "r²SCAN+rVV10 relaxation, 2 runs (128 atoms): 704 to 1,802 s each on 8 vCPUs (Intel Xeon).", "r²SCAN+rVV10 single point, 2 runs (128 atoms): 289 to 605 s each on 16 vCPUs (AMD EPYC, Intel Xeon).", "rev-vdW-DF2 relaxation (128 atoms): 232 s on 8 vCPUs (AMD EPYC).", "rev-vdW-DF2 single point (128 atoms): 82 s on 16 vCPUs (AMD EPYC).", "vdW-DF2 relaxation (128 atoms): 293 s on 8 vCPUs (AMD EPYC).", "vdW-DF2 single point (128 atoms): 113 s on 16 vCPUs (Intel Xeon)."]}